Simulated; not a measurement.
{"formula": "MgCoNi14", "space_group": "Amm2", "property": "magnetic ground state among collinear orders", "method": {"name": "r²SCAN", "program": "dft", "known_error": "On metals of V to Ni other than oxides and halides in our tests, it told rightly whether a magnet has a net moment or is an antiferromagnet in 82 of 96, made strong magnets' net moments 14% too large on average, and gave moments to 13 of 22 that have no magnetic order. Its competing phases and elements may have used any of our builds. Put on one zero, their energies agreed within 0.13 meV per atom in nine of ten, but about one magnetic run in fifty ended in another state."}, "notes": ["The moments are spins alone, and a site's is that within a sphere whose radius is about 0.4 of its atom's shortest bond.", "A label such as Ni1 counts that element's sites, in the structure's order.", "Moments that are too large can reverse the polarisation's sign, as they do in iron.", "r²SCAN puts the magnetic metals Cr, Fe and Co too low in energy beside many of their compounds, so one that has been made can seem unstable, most of all where that element is among its competing phases.", "In our tests r²SCAN made most magnetic metals' net moments too large, a few by over half. A weak moment can be several times too large, and even a large one may not be real."], "caution": "Some of these results are doubtful; see the notes after them.", "structure": {"cell": {"a": 8.126, "b": 4.966, "c": 8.582}, "sites": [["Mg", "2a", 0, 0, 0], ["Co", "2a", 0, 0, 0.4999], ["Ni", "2b", 0.5, 0, 0.3316], ["Ni", "2b", 0.5, 0, 0.8304], ["Ni", "4c", 0.2461, 0, 0.6637], ["Ni", "4c", 0.255, 0, 0.1657], ["Ni", "4d", 0, 0.2495, 0.2506], ["Ni", "4e", 0.5, 0.2487, 0.5827], ["Ni", "8f", 0.2537, 0.2465, 0.4136]], "relaxed_in": "r²SCAN", "starting_structure": "a calculated one from the Alexandria database"}, "values": {"magnetic_order": "ferromagnetic", "kind_of_order_is_decided_in_this_method": true, "net_moment_μB_per_formula_unit": 11.05, "magnetisation_T": 0.74, "site_moments_μB": {"Mg": -0.05, "Co": 1.89, "Ni1": 0.81, "Ni2": 0.74, "Ni3": 0.78, "Ni4": 0.72, "Ni5": 0.64, "Ni6": 0.79, "Ni7": 0.72}, "spin_polarisation_at_fermi_level_percent": -72, "list_of_orders": [{"order": "parallel spins", "energy_meV_per_magnetic_atom": 0}, {"order": "spins opposed in all of the Co–Ni3 pairs at 2.44 Å, none of the Ni1–Ni4 pairs at 2.45 Å, none of the Ni7–Ni7 pairs at 2.45 Å, none of the Ni1–Ni7 pairs at 2.45 Å and none of the Ni3–Ni7 pairs at 2.47 Å", "energy_meV_per_magnetic_atom": 45}, {"order": "spins opposed in none of the Co–Ni3 pairs at 2.44 Å, none of the Ni1–Ni4 pairs at 2.45 Å, all of the Ni7–Ni7 pairs at 2.45 Å, half of the Ni1–Ni7 pairs at 2.45 Å and half of the Ni3–Ni7 pairs at 2.47 Å (0.4 to 0.7 μB on Ni)", "energy_meV_per_magnetic_atom": 57}]}, "ground_state": {"method": "r²SCAN", "program": "dft", "energy_above_hull_meV_per_atom": 68}, "notes_on_the_results": {"notes": ["By their coarse meshes of k-points, the list's energies can be several meV off.", "The polarisation is averaged over about 0.1 eV, and is negative since it favours the minority spin.", "This is the lowest state found from 51 collinear starts. The list's distances and energies, per Co or Ni atom, are from rougher runs with fewer k-points, on the structure relaxed from parallel spins. With the two compared states relaxed and with the full k-points, the best other state lies 43 meV per Co or Ni atom higher. The list leaves out further states, from +57 up."]}}